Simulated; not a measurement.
{"formula": "La4N2Te2S", "space_group": "C2/m", "property": "electric field gradients and quadrupole couplings", "method": {"name": "r²SCAN+rVV10", "program": "dft", "known_error": "In our tests on 74 crystals, 83 quadrupole couplings of various elements lay typically 10% from the measured ones, and within 25% four times in five, though small ones can be far off."}, "notes": ["The gradients are for atoms at rest. Vzz is the tensor's principal value of largest size. A coupling is the size of eQVzz/h, for the isotope's tabulated quadrupole moment Q (Stone, IAEA, INDC(NDS)-0833, 2021). A site's number counts its element's sites in the structure's order.", "Spin–orbit coupling is left out, which can move the gradients at and beside Te. In our tests it moved some heavy elements' by next to nothing, and Bi's in Bi₂Se₃ by over half.", "The remaining notes are on the crystal's structure and ground state.", "Without spin–orbit coupling, a narrow gap in r²SCAN+rVV10 of a compound of Sb, Te, Hg or Tl can be too wide as well as too narrow."], "structure": {"cell": {"a": 15.764, "b": 4.182, "c": 7.666, "beta": 109.65}, "sites": [["La", "4i", 0.21, 0, 0.1558], ["La", "4i", 0.4636, 0, 0.2346], ["N", "4i", 0.3281, 0, 0.0208], ["Te", "4i", 0.1319, 0, 0.5364], ["S", "2a", 0, 0, 0]], "relaxed_in": "r²SCAN+rVV10", "starting_structure": "a calculated one from the Alexandria database"}, "values": {"sites": {"La1": {"Vzz_1e21_V_per_m2": 9.37, "asymmetry": 0.61, "isotope": "139La", "quadrupole_coupling_size_MHz": 46.7, "highest_NQR_line_MHz": 9.61}, "La2": {"Vzz_1e21_V_per_m2": -11.0, "asymmetry": 0.36, "isotope": "139La", "quadrupole_coupling_size_MHz": 55.0, "highest_NQR_line_MHz": 11.6}, "N": {"Vzz_1e21_V_per_m2": -1.49, "asymmetry": 0.63, "Vzz_axis": "towards a neighbouring La", "isotope": "14N", "quadrupole_coupling_size_MHz": 0.735, "highest_NQR_line_MHz": 0.667}, "Te": {"Vzz_1e21_V_per_m2": -2.06, "asymmetry": 0.04}, "S": {"Vzz_1e21_V_per_m2": -2.03, "asymmetry": 0.61, "isotope": "33S", "quadrupole_coupling_size_MHz": 3.4, "highest_NQR_line_MHz": 1.8}}}, "ground_state": {"method": "r²SCAN+rVV10", "program": "dft", "energy_above_hull_meV_per_atom": 0, "magnetic_order": "none"}, "notes_on_the_results": {"notes": ["By Löwdin's projections, N's p orbital along the axis of Vzz holds 1.36 electrons, and the two across it 1.35 each on average. These counts move charge from anions to cations, so they compare only between sites with like neighbours, and to about 0.03 electron. In our tests an imbalance of under 0.2 electron followed the gradient poorly."]}, "run_times": {"this_property": ["r²SCAN+rVV10 single point with electric field gradients (9 atoms, 160 k-points): 20 s on 4 vCPUs (AMD EPYC).", "r²SCAN+rVV10 single point (9 atoms, 160 k-points): 32 s on 4 vCPUs (AMD EPYC).", "Together these used 3.5 vCPU-minutes."]}}